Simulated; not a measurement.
{"formula": "Mn6O5F7", "space_group": "P1", "property": "Bader charges", "method": {"name": "r²SCAN+U (U = 1.7 eV on Mn), with Bader's analysis of the density", "program": "our DFT code", "known_error": "In our tests on over 100 crystals, our DFT code's and VASP's mean charges of an element differed by 0.01 e in the median, and by about 0.3 e at most, in perchlorates, where our DFT code's match a calculation with all the electrons."}, "notes": ["Sites are numbered by element in the order of the structure's list, and are given only where an element's atoms differ by 0.05 e or more.", "A Bader charge is not an oxidation state: in a salt it's usually smaller, and in an alloy it also counts how the atoms share the space.", "Our own script averages the atoms' charges, and gives any maximum of the density on a bond between two like atoms of a non-metal or metalloid to those atoms.", "Electrons between the atoms, as in an electride, count as an atom's unless the density has a maximum there.", "The remaining notes are on the crystal's structure and ground state.", "r²SCAN+U can choose the wrong magnetic order, or give one to a crystal that really has none."], "caution": "The crystal's structure or ground state is in some doubt; see the notes after the results.", "values": {"mean_charges_e": {"Mn": 1.87, "O": -1.15, "F": -0.78}, "charges_of_unlike_sites_e": {"Mn1": 1.85, "Mn2": 1.89, "Mn3": 1.81, "Mn4": 1.9, "Mn5": 1.91, "Mn6": 1.9}, "mean_basin_volumes_Å3": {"Mn": 8.3, "O": 12.9, "F": 12.4}}, "structure": {"cell": {"a": 5.52, "b": 5.646, "c": 7.182, "alpha": 74.25, "beta": 74.67, "gamma": 72.33}, "sites": [["Mn", "1a", 0, 0, 0], ["Mn", "1a", 0.0057, 0.0293, 0.4928], ["Mn", "1a", 0.3688, 0.2831, 0.138], ["Mn", "1a", 0.403, 0.3408, 0.6629], ["Mn", "1a", 0.694, 0.6602, 0.3197], ["Mn", "1a", 0.7032, 0.6735, 0.8237], ["O", "1a", 0.1031, 0.094, 0.2073], ["O", "1a", 0.4973, 0.4389, 0.8537], ["O", "1a", 0.6619, 0.9898, 0.1558], ["O", "1a", 0.7267, 0.3309, 0.4911], ["O", "1a", 0.9105, 0.9105, 0.7828], ["F", "1a", 0.0323, 0.3815, 0.8134], ["F", "1a", 0.0821, 0.6039, 0.1604], ["F", "1a", 0.2876, 0.235, 0.4692], ["F", "1a", 0.3025, 0.7225, 0.4897], ["F", "1a", 0.3745, 0.9637, 0.8463], ["F", "1a", 0.6109, 0.5338, 0.1267], ["F", "1a", 0.7624, 0.7821, 0.5248]], "relaxed_in": "r²SCAN+U (U = 1.7 eV on Mn)", "starting_structure": "a calculated one from the Materials Project"}, "ground_state": {"method": "r²SCAN+U", "program": "our DFT code", "energy_above_hull_meV_per_atom": 43, "magnetic_order": "ferromagnetic", "kind_of_order_is_decided_in_this_method": false}, "notes_on_the_results": {"notes": ["The remaining notes are on the crystal's structure and ground state.", "Another structure of this formula, one from the Materials Project in space group C2, lies 6 meV per atom below the crystal.", "The crystal comes out as a metal with its U, which suits insulators: a U favours moments, and an order of charges or orbitals that would open a gap can be missed."]}, "run_times": {"this_property": ["Our DFT code, r²SCAN+U single point with Bader charges (18 atoms, 480 k-points, spin-polarised): 9.6 min on 16 vCPUs (Intel Xeon)."]}}